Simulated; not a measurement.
{"formula": "BiCuF6", "space_group": "R-3", "property": "surface energy and band edges", "of": {"face": "(0 1 -1 2)", "termination": "F, with 2 F at 1.18 Å beneath it as cut"}, "method": {"name": "r²SCAN on a slab, with HSE06 for the band edges that are marked so", "program": "dft", "known_error": "Magnets with a gap are untested, and on ten faces of other crystals ionisation energies were on average 0.8 eV too low in r²SCAN and 0.4 eV off in HSE06, and up to 1.7 and 1.1 too low."}, "notes": ["The slab was started in the crystal's magnetic order, and no other was tried at the face.", "The band edges are the crystal's own, and leave out the face's states in the gap.", "The moments are sizes, for each element's outermost atoms, however deep those lie. Each is within a sphere whose radius is about 0.4 of its atom's shortest bond, so a change in that bond at the face changes the value by that alone.", "The cut breaks 6.7 Bi–F (2.25 Å) bonds per nm², for the two new faces together.", "The slab's atoms weren't shaken in DFT, so any distortion that orders the orbitals at the face may have been missed. In our tests with a U on six faces whose ions have a choice of orbitals, shaking lowered two surface energies, by 12 and 23%.", "The slab is bare and stoichiometric. A learned potential (PET-OMat) chose its cut and starting positions, from which r²SCAN relaxed it, with its middle held. A reconstruction may have been missed.", "The remaining notes are on the crystal's structure and ground state.", "r²SCAN can choose the wrong magnetic order, or give one to a crystal that really has none."], "caution": "Some of these results are doubtful; see the notes after them.", "structure": {"cell": {"a": 5.244, "c": 14.45}, "sites": [["Bi", "3a", 0, 0, 0], ["Cu", "3b", 0, 0, 0.5], ["F", "18f", 0.0365, 0.3773, 0.2432]], "relaxed_in": "r²SCAN", "starting_structure": "a calculated one, made by putting other elements into a structure from the Materials Project or the Crystallography Open Database and relaxing it with the learned potential PET-OMat", "slab": {"atoms": 80, "thickness_A": 19.2, "surface_cell": {"a": 5.68, "b": 10.5, "gamma": 89.9}}}, "values": {"surface_energy_J_per_m2": 0.41, "ionisation_energy_eV": 8.34, "electron_affinity_eV": 7.38, "ionisation_energy_hse06_eV": 9.06, "electron_affinity_hse06_eV": 6.87, "gap_at_face_eV": 0.67, "filled_surface_states_above_valence_top_eV": 0.11, "empty_surface_states_below_conduction_bottom_eV": 0.18, "tensile_surface_stress_averaged_over_directions_N_per_m": 1.2, "outer_atoms_move_out_from_slab_middle_A": {"F": -0.42}, "moment_within_spheres_of_topmost_atoms_μB": {"Cu": 1.19}, "their_moment_within_spheres_in_the_crystal_μB": {"Cu": 1.18}}, "ground_state": {"method": "r²SCAN", "program": "dft", "energy_above_hull_meV_per_atom": 31, "magnetic_order": "antiferromagnetic"}, "notes_on_the_results": {"notes": ["The surface stress isn't converged with thickness: a thinner slab gives 1.0 N/m.", "The values leave out spin–orbit coupling, which takes the crystal's gap from 0.96 to 0.92 eV, and can move both band edges.", "Another cut of this face, which the learned potential puts about as low or lower, wasn't calculated to the end or failed a check.", "The remaining notes are on the crystal's structure and ground state.", "In its magnetic order, a distortion strains the crystal by up to 0.3%, which is averaged out in the structure that is given.", "Without a U, the gap in r²SCAN of a compound with moments on an open d shell can be several times too narrow."]}, "run_times": {"this_property": ["The learned potential PET-OMat, first guess at the structure, which DFT may not use (16 atoms): 9 s on 4 vCPUs (AMD EPYC).", "The learned potential PET-OMat, screening and relaxations of candidate slabs, 5 runs: from 2.0 min (at most 96 atoms, 1 face) to 16 min (at most 96 atoms, 11 faces) on 16 vCPUs (AMD EPYC), summing to 29 min.", "r²SCAN relaxation in a fixed cell, 4 runs (spin-polarised, cell with vacuum): from 49 s (48 atoms, 12 k-points, 6 steps) to 5.0 min (64 atoms, 9 k-points, 18 steps) on 16 vCPUs (AMD EPYC), summing to 11 min.", "r²SCAN single point, 9 runs (spin-polarised): from 15 s (16 atoms, 144 k-points) to 2.2 min (80 atoms, 15 k-points, cell with vacuum) on 16 vCPUs (AMD EPYC), summing to 8.6 min.", "r²SCAN single point with band energies, 2 runs (spin-polarised): 10 s (16 atoms, 90 k-points, bands at 1 k-point) and 93 s (80 atoms, 15 k-points, bands at 22 k-points, cell with vacuum) on 16 vCPUs (AMD EPYC).", "r²SCAN single point with band energies (16 atoms, 32 k-points, bands at 1 k-point, spin-polarised): 17 s on 4 vCPUs (AMD EPYC).", "HSE06 single point with band energies (16 atoms, 32 k-points, bands at 2 k-points, spin-polarised): 43 s on 16 vCPUs (AMD EPYC).", "HSE06 single point (48 atoms, 6 k-points, spin-polarised, cell with vacuum): 2.8 min on 16 vCPUs (AMD EPYC).", "Together these used 14 vCPU-hours.", "These runs were for 4 cuts of its faces together."]}}